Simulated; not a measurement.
{"formula": "TlNiGaO4", "space_group": "Imma", "property": "relaxed structure and formation energy", "method": {"name": "r²SCAN+U (U = 2.4 eV on Ni)", "program": "our DFT code", "known_error": "On oxides and halides with a U in our tests, it missed measured formation enthalpies by 0.03 eV per atom and volumes by 1% on average. Its competing phases and elements may have used any of our builds. Put on one zero, their energies agreed within 0.13 meV per atom in nine of ten, but about one magnetic run in fifty ended in another state."}, "notes": ["A learned potential took the relaxation's first steps, and DFT finished it. No distortion of lower symmetry was looked for, except any that an order of spins or orbitals brings, so the crystal may be unstable against one.", "The values with spin–orbit coupling rest on a further run, with no atom moved and the spins started along c. All the others leave it out. In our tests on six compounds, our DFT code and VASP differed by 0.01 eV per atom on average in the coupling's effect on the formation energy.", "The hull is built from a list of measured and predicted phases of these elements, in the same method. Most of those were relaxed by a learned potential and then loosely by DFT, which in a few left the potential's cell as it was.", "The energies of the metals with a U, and of O₂, F₂ and Cl₂, each have a shift that is fitted to measured formation enthalpies.", "A label such as O1 counts that element's sites, in the structure's order.", "The formation energy is relative to hcp Tl, Ni's fitted energy, α-Ga and O₂'s fitted energy.", "Our list of phases has no other structure of this formula, so none was compared.", "Its gap is called direct or indirect in the zone of the magnetic cell, which is twice as large as the crystal's primitive cell and folds its bands.", "In our tests on oxides of divalent Mn or Ni, the gap in r²SCAN with a U was mostly too narrow, by up to 1.8 eV.", "r²SCAN+U can choose the wrong magnetic order, or give one to a crystal that really has none."], "values": {"formation_energy_eV_per_atom": -1.36, "energy_above_hull_meV_per_atom": 103, "band_gap_eV": 0.89, "gap_is_direct": true, "least_direct_gap_eV": 0.89, "density_g_per_cm3": 7.97, "volume_Å3_per_atom": 11.81, "magnetic_order": "antiferromagnetic", "kind_of_order_is_decided_in_this_method": true, "net_moment_μB_per_formula_unit": 0.0, "formation_energy_with_spin_orbit_eV_per_atom": -1.346, "band_gap_with_spin_orbit_eV": 0.9, "dimensions_of_bonding": 3, "is_polar": false, "nearest_neighbours_Å": {"Ga–O": 1.88, "Ni–O": 2.07, "Tl–O": 2.23}, "neighbours": {"Tl": "6 O (2 at 2.23 and 4 at 2.24 Å) [TlO₆ octahedron, angles 87 to 93°]", "Ni": "6 O (2 at 2.07 and 4 at 2.15 Å) [NiO₆ octahedron, angles 87 to 93°]", "Ga": "4 O (2 at 1.88 and 2 at 1.90 Å) [GaO₄ tetrahedron, angles 103 to 116°]", "O1": "1 Ga at 1.90 Å, 2 Ni at 2.15 Å and 1 Tl at 2.23 Å", "O2": "1 Ga at 1.88 Å, 1 Ni at 2.07 Å and 2 Tl at 2.24 Å"}, "shortest_distances_of_other_pairs_Å": {"Ni–Ni": 3.07, "Tl–Ni": 3.07, "Tl–Tl": 3.11, "Ni–Ga": 3.59, "Tl–Ga": 3.59, "Ga–Ga": 3.75}, "lowest_mixture_of_other_formulas": [{"formula": "NiGa2O4", "space_group": "P4_122", "share_of_atoms": 0.5, "formation_energy_eV_per_atom": -1.951, "structure_is_from": "OQMD"}, {"formula": "Tl2O3", "space_group": "Ia-3", "share_of_atoms": 0.357, "formation_energy_eV_per_atom": -0.872, "structure_is_from": "the Materials Project"}, {"formula": "NiO", "space_group": "Fm-3m", "share_of_atoms": 0.143, "formation_energy_eV_per_atom": -1.234, "structure_is_from": "the Materials Project"}], "energy_above_that_mixture_meV_per_atom": 103}, "structure": {"cell": {"a": 6.147, "b": 6.23, "c": 8.635}, "sites": [["Tl", "4a", 0, 0, 0], ["Ni", "4c", 0.25, 0.25, 0.25], ["Ga", "4e", 0, 0.25, 0.6254], ["O", "8h", 0, 0.0081, 0.2581], ["O", "8i", 0.2385, 0.25, 0.4899]], "relaxed_in": "r²SCAN+U (U = 2.4 eV on Ni)", "before_relaxation": {"source": "a calculated one from the Alexandria database", "space_group": "Imma", "cell": {"a": 6.222, "b": 6.299, "c": 8.738}, "sites": [["Tl", "4a", 0, 0, 0], ["Ni", "4c", 0.25, 0.25, 0.25], ["Ga", "4e", 0, 0.25, 0.6256], ["O", "8h", 0, 0.0092, 0.2582], ["O", "8i", 0.2384, 0.25, 0.4894]]}}, "notes_on_the_results": {"notes": ["Through its 6 O, Tl shares edges with 2 Tl and 4 Ni, and corners with 6 Ga. Through its 6 O, Ni shares edges with 4 Tl and 2 Ni, and corners with 6 Ga. Through its 4 O, Ga shares corners with 6 Tl and 6 Ni.", "Occupations of the d shells' natural orbitals, out of 1 for each spin, with U = 2.4 eV on Ni: Ni, majority 1.00 × 4, 0.99 and minority 1.00 × 2, 0.99, 0.14, 0.13."]}, "run_times": {"relaxation_and_ground_state": ["The learned potential PET-OMat, first guess at the structure, which DFT may not use (14 atoms): 15 s on 4 vCPUs (Intel Xeon).", "Our DFT code, r²SCAN+U single point, 5 runs (14 atoms): from 11 s (5×5×5 k-mesh, light settings) to 32 s (6×6×6 k-mesh, spin-polarised) on 4 vCPUs (Intel Xeon), summing to 95 s.", "Our DFT code, r²SCAN+U single point, 9 runs (spin-polarised): from 8 s to 33 s (both of those: 28 atoms, 64 k-points, light settings) on 16 vCPUs (Intel Xeon), summing to 2.8 min.", "Our DFT code, r²SCAN+U relaxation (14 atoms, 5×5×5 k-mesh, spin-polarised, 5 steps): 15 s on 16 vCPUs (Intel Xeon).", "Our DFT code, r²SCAN+U single point with band energies, 3 runs (28 atoms, spin-polarised): from 9 s (36 k-points, bands at 13 k-points) to 51 s (108 k-points, bands at 103 k-points) on 16 vCPUs (Intel Xeon), summing to 94 s.", "Our DFT code, r²SCAN+U+SOC single point with band energies (28 atoms, 36 k-points, bands at 13 k-points): 62 s on 16 vCPUs (Intel Xeon).", "Together these used 98 vCPU-minutes."]}}